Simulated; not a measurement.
{"formula": "FePd2", "space_group": "I4/mmm", "property": "orbital make-up of the electronic states", "method": {"name": "r²SCAN, with Löwdin's projections of the states", "program": "our DFT code", "known_error": "In our tests on 61 crystals, our DFT code and VASP agreed within 0.05 eV on a centre and 1 point on a share nine times in ten, but another choice of orbitals often changes a share by 10 to 60% of itself, and typically moves a centre by 0.1 eV, or by 0.3 for an early metal's d and 0.7 for a metal's p."}, "notes": ["Our DFT code projects the states on free atoms' orbitals, made orthogonal by Löwdin's method, and our own script averages over energy, so counts and shares are approximate.", "A shell's centre is the mean energy of the middle 80% of its filled states, over all its element's atoms, and its marks are the means around their 10% and 90% points. Its count includes its share of the bonds, so a formally empty shell has one too.", "Energies are from the Fermi level, and states are counted down to −12 eV. A shell may have gaps between its marks, so its centre is a mean and needn't be a level. Weight in a distant band can pull a mark far out, and the centre too.", "Densities of states are of both spins, and are converged to about 5%, except beside narrow peaks and in dips. Those at the Fermi level are averaged over about 0.1 eV, so beside a steep edge they take in its tail.", "The rest of the states lies in shells that aren't named, such as most elements' outer s, or in no orbital, as between the atoms. Most metals' empty p shells aren't projected on, so their neighbours' counts and shares take in part of that weight.", "The remaining notes are on the crystal's structure and ground state.", "r²SCAN can give a metal moments that are too large, or that the real one lacks, and can choose the wrong order."], "structure": {"cell": {"a": 2.745, "c": 11.269}, "sites": [["Fe", "2a", 0, 0, 0], ["Pd", "4e", 0, 0, 0.3418]], "relaxed_in": "r²SCAN", "starting_structure": "a calculated one from the Alexandria database"}, "values": {"filled_shells": {"Fe 3d": {"electrons_per_atom": 6.5, "centre_eV": -3.48, "lower_mark_eV": -5.4, "upper_mark_eV": -0.8}, "Pd 4d": {"electrons_per_atom": 9.3, "centre_eV": -3.07, "lower_mark_eV": -5.1, "upper_mark_eV": -1.2}}, "states_at_the_fermi_level_per_eV_per_atom": 0.58, "mean_states_per_eV_per_atom_in_ranges_from_the_fermi_level": {"−1.5 to 0 eV": 1.05, "−0.3 to 0 eV": 0.61, "0 to 0.3 eV": 0.63, "0 to 1.5 eV": 0.79}, "shares_at_the_fermi_level_percent": {"Fe 3d": 45, "Pd 4d": 31, "the rest": 24}, "states_at_the_fermi_level_per_eV_per_atom_of_its_element": {"Fe 3d": 0.79, "Pd 4d": 0.27}}, "ground_state": {"method": "r²SCAN", "program": "our DFT code", "energy_above_hull_meV_per_atom": 0, "magnetic_order": "ferromagnetic"}, "notes_on_the_results": {"notes": ["Within 1.5 eV of the Fermi level the density of states, per eV and atom and averaged over about 0.1 eV, is highest (1.82) at −1.35 eV. Within 1.5 eV of the Fermi level it is lowest (0.58) at the Fermi level."]}, "run_times": {"this_property": ["Our DFT code, r²SCAN single point with density of states (3 atoms, 13×13×13 k-mesh, 25×25×25 k-mesh for the density of states, spin-polarised): 18 s on 16 vCPUs (AMD EPYC)."]}}